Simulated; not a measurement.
{"formula": "YAuSnSe3", "space_group": "Pnma", "property": "orbital make-up of the electronic states", "method": {"name": "r²SCAN+rVV10, with Löwdin's projections of the states", "program": "our DFT code", "known_error": "In our tests on 61 crystals, our DFT code and VASP agreed within 0.05 eV on a centre and 1 point on a share nine times in ten, but another choice of orbitals often changes a share by 10 to 60% of itself, and typically moves a centre by 0.1 eV, or by 0.3 for an early metal's d and 0.7 for a metal's p."}, "notes": ["Our DFT code projects the states on free atoms' orbitals, made orthogonal by Löwdin's method, and our own script averages over energy, so counts and shares are approximate.", "A shell's centre is the mean energy of the middle 80% of its filled states, over all its element's atoms, and its marks are the means around their 10% and 90% points. Its count includes its share of the bonds, so a formally empty shell has one too.", "Energies are from the valence-band top, and states are counted down to −12 eV, or −17 for Y 4d, Sn 5s, Sn 5p and Se 4p. A shell may have gaps between its marks, so its centre is a mean and needn't be a level. Weight in a distant band can pull a mark far out, and the centre too.", "The shares of the highest filled and the lowest empty state are means over any states that are degenerate with them. Those within 0.3 eV can differ, since a flatter band nearby can outweigh that state.", "The rest of the states lies in shells that aren't named, such as most elements' outer s, or in no orbital, as between the atoms. Most metals' empty p shells aren't projected on, so their neighbours' counts and shares take in part of that weight.", "The d shell of Y is wide enough to take in part of the neighbours' states, so its weight in the filled states can be too high.", "These states are calculated without spin–orbit coupling, which would split Au 5d, Se 4p and Sn 5p."], "caution": "The crystal's structure or ground state is in some doubt; see the notes after the results.", "structure": {"cell": {"a": 12.114, "b": 4.145, "c": 12.501}, "sites": [["Y", "4c", 0.0134, 0.25, 0.1662], ["Au", "4c", 0.3001, 0.25, 0.9032], ["Sn", "4c", 0.1825, 0.25, 0.568], ["Se", "4c", 0.1016, 0.25, 0.9486], ["Se", "4c", 0.2509, 0.25, 0.2069], ["Se", "4c", 0.4851, 0.25, 0.8246]], "relaxed_in": "r²SCAN+rVV10", "starting_structure": "a calculated one from the Open Quantum Materials Database"}, "values": {"filled_shells": {"Y 4d": {"electrons_per_atom": 1.7, "centre_eV": null, "lower_mark_eV": null, "upper_mark_eV": -1.8}, "Au 5d": {"electrons_per_atom": 9.6, "centre_eV": -4.46, "lower_mark_eV": -5.8, "upper_mark_eV": -2.6}, "Sn 5s": {"electrons_per_atom": 1.8, "centre_eV": -6.48, "lower_mark_eV": -9.4, "upper_mark_eV": -1.0}, "Sn 5p": {"electrons_per_atom": 1.9, "centre_eV": null, "lower_mark_eV": null, "upper_mark_eV": -1.5}, "Se 4p": {"electrons_per_atom": 4.6, "centre_eV": -3.42, "lower_mark_eV": -6.0, "upper_mark_eV": -1.7}}, "shares_within_0.3_eV_of_the_valence_band_top_percent": {"Se 4p": 46, "Au 5d": 16, "Sn 5s": 13, "Sn 5p": 10, "Y 4d": 9, "the rest": 6}, "shares_within_0.3_eV_of_the_conduction_band_bottom_percent": {"Y 4d": 30, "Sn 5p": 24, "Se 4p": 22, "Au 5d": 4, "Sn 5s": 2, "the rest": 18}, "shares_of_the_highest_filled_state_percent": {"Se 4p": 41, "Sn 5p": 18, "Au 5d": 17, "Sn 5s": 9, "Y 4d": 8, "the rest": 7}, "shares_of_the_lowest_empty_state_percent": {"Y 4d": 34, "Sn 5p": 22, "Se 4p": 20, "Au 5d": 5, "Sn 5s": 2, "the rest": 17}}, "ground_state": {"method": "r²SCAN+rVV10", "program": "our DFT code", "energy_above_hull_meV_per_atom": 93, "magnetic_order": "none"}, "notes_on_the_results": {"notes": ["Part of Y 4d lies far down, among the s bands, which pull its lower mark down to −12.3 eV, and can pull its centre too, which comes out at −4.18 eV, so neither is given as a value.", "Part of Sn 5p lies far down, among the s bands, which pull its lower mark down to −11.1 eV, and can pull its centre too, which comes out at −4.35 eV, so neither is given as a value.", "The remaining notes are on the crystal's structure and ground state.", "At its size, the gap in r²SCAN+rVV10 is typically 20 to 40% too narrow, by our tests, and can be under half the real one."]}, "run_times": {"this_property": ["Our DFT code, r²SCAN+rVV10 single point with density of states (24 atoms, 63 k-points, 350-point k-mesh for the density of states): 1.7 min on 16 vCPUs (Intel Xeon)."]}}